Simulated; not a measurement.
{"formula": "Na2HgS2", "space_group": "Pbca", "property": "relaxed structure and formation energy", "method": {"name": "r²SCAN", "program": "dft", "known_error": "On compounds other than oxides and halides in our tests, it missed measured formation enthalpies by 0.06 eV per atom and volumes by 1.6% on average. Its competing phases and elements may have used any of our builds. Put on one zero, their energies agreed within 0.13 meV per atom in nine of ten, but about one magnetic run in fifty ended in another state."}, "notes": ["A learned potential took the relaxation's first steps, and DFT finished it. No distortion of lower symmetry was looked for, except any that an order of spins or orbitals brings, so the crystal may be unstable against one.", "The values with spin–orbit coupling rest on a further run, with no atom moved. All the others leave it out.", "The hull is built from a list of measured and predicted phases of these elements, in the same method. Most of those were relaxed by a learned potential and then loosely by DFT, which in a few left the potential's cell as it was.", "A label such as Na1 counts that element's sites, in the structure's order.", "The gap in r²SCAN is typically 20 to 30% too narrow, by our tests."], "values": {"formation_energy_eV_per_atom": -0.93, "energy_above_hull_meV_per_atom": 0, "cohesive_energy_eV_per_atom": 2.63, "band_gap_eV": 2.66, "gap_is_direct": false, "least_direct_gap_eV": 2.72, "density_g_per_cm3": 4.17, "volume_Å3_per_atom": 24.75, "magnetic_order": "none", "formation_energy_with_spin_orbit_eV_per_atom": -0.939, "band_gap_with_spin_orbit_eV": 2.67, "least_direct_gap_with_spin_orbit_eV": 2.73, "dimensions_of_bonding": 3, "is_polar": false, "nearest_neighbours_Å": {"Hg–S": 2.33, "Na–S": 2.73}, "neighbours": {"Na1": "6 S at 2.91 to 3.24 Å [NaS₆ octahedron, uneven bonds, angles 82 to 104°]", "Na2": "4 S at 2.73 to 2.87 Å [NaS₄, with angles of 97 to 125°]", "Hg": "2 S at 2.33 Å (177° apart) [1 more S at 3.37 Å]", "S1": "1 Hg at 2.33 Å and 5 Na at 2.73 to 3.24 Å", "S2": "1 Hg at 2.33 Å and 5 Na at 2.87 to 3.14 Å"}, "shortest_distances_of_other_pairs_Å": {"Na–Na": 3.3, "Na–Hg": 3.4, "Hg–Hg": 3.92}, "lowest_mixture_of_other_formulas": [{"formula": "Na2Hg3S4", "space_group": "Pbca", "share_of_atoms": 0.6, "formation_energy_eV_per_atom": -0.624, "structure_is_from": "the Materials Project"}, {"formula": "Na2S", "space_group": "Fm-3m", "share_of_atoms": 0.4, "formation_energy_eV_per_atom": -1.274, "structure_is_from": "the Materials Project"}], "energy_above_that_mixture_meV_per_atom": -46}, "structure": {"cell": {"a": 7.287, "b": 18.172, "c": 7.476}, "sites": [["Na", "8c", 0.0009, 0.0554, 0.2299], ["Na", "8c", 0.1706, 0.6959, 0.0455], ["Hg", "8c", 0.2283, 0.111, 0.6528], ["S", "8c", 0.2017, 0.1781, 0.3889], ["S", "8c", 0.2439, 0.549, 0.9244]], "relaxed_in": "r²SCAN", "before_relaxation": {"source": "a calculated one from the Materials Project", "space_group": "Pbca", "cell": {"a": 7.302, "b": 18.115, "c": 7.466}, "sites": [["Na", "8c", 0.0002, 0.0553, 0.2284], ["Na", "8c", 0.1707, 0.6963, 0.044], ["Hg", "8c", 0.2264, 0.1113, 0.6514], ["S", "8c", 0.1984, 0.1787, 0.3861], ["S", "8c", 0.2436, 0.549, 0.9242]]}}, "notes_on_the_results": {"notes": ["Through its 6 S, Na1 shares faces with 3 Na, edges with 3 Na, and corners with 9 Na (Na–S–Na 118 to 170°). Through its 4 S, Na2 shares a face with 1 Na, an edge with 1 Na, and corners with 11 Na (Na–S–Na 99 to 170°). That count leaves out Hg.", "The formation energy is relative to bcc Na, solid Hg and orthorhombic S₈.", "Another structure of this formula, one built by analogy with a form of K₂HgS₂, in space group Pbcm, lies 15 meV per atom above the crystal.", "The relaxed crystal is itself among the listed phases, one from the Materials Project, and the Materials Project or the COD lists a sample in its space group.", "No moments survive from a start with parallel spins.", "The band gap is indirect, from a point near k = (0, 0, 0.43) to Γ. The least direct gap lies at Γ. Here k is in the reciprocal axes of the conventional cell."]}, "run_times": {"relaxation_and_ground_state": ["The learned potential PET-MAD, first guess at the structure, which DFT may not use (40 atoms): 13 s on 4 vCPUs (Intel Xeon).", "r²SCAN single point, 2 runs (40 atoms): 18 s (36 k-points) and 19 s (12 k-points, spin-polarised) on 16 vCPUs (AMD EPYC).", "r²SCAN single point (40 atoms, 8 k-points): 24 s on 4 vCPUs (AMD EPYC).", "r²SCAN relaxation (40 atoms, 12 k-points, 5 steps): 22 s on 16 vCPUs (AMD EPYC).", "r²SCAN single point with band energies, 3 runs (40 atoms, 12 k-points): from 16 s (bands at 12 k-points) to 28 s (bands at 33 k-points) on 16 vCPUs (AMD EPYC), summing to 63 s.", "r²SCAN+SOC single point with band energies (40 atoms, 8 k-points, bands at 13 k-points): 41 s on 16 vCPUs (AMD EPYC).", "Together these used 46 vCPU-minutes."]}}